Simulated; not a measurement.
{"material": "HfO2 with La on 6.25% of the cation sites and compensating vacancies on 1.56% of the O sites, as a (001) film at +1% biaxial strain", "series": ["Fluorite oxides with 2 La on cation sites and 1 anion vacancy, in a cell of 32 formula units, as a (001) film at +1% strain: the host changes", "HfO2 with 2 X on cation sites and 1 anion vacancy, in a cell of 32 formula units, as a (001) film at +1% strain: the element X changes", "HfO2 with 2 La on cation sites and 1 anion vacancy, in a cell of 32 formula units, as a (001) film: the strain changes"], "method": "Plane-wave PAW DFT in our DFT code, with static nuclei, in a neutral periodic cell of 32 formula units, Hf30La2O63. Structures were searched with the learned potential PET-MAD, which also proposed the steps, and relaxed on r²SCAN+rVV10's forces at the k-point (¼, ¼, ¼). Values in r²SCAN, PBEsol and LDA are each relaxed again in that functional, on its own lattice, and HSE06's are single points on the r²SCAN+rVV10 structures. Energies, gaps and charges are taken on four k-points that include Γ, after a search for lower electronic states, which also tries spin in the main method, and in the others if the gap is narrow. A gap is between the last filled and the first empty level there, a defect's included. The smooth cutoff is centred at 570 eV, or 510 eV in HSE06. The film is a bulk cell with no surfaces, whose plane is held at this strain from the same composition's stress-free polar phase (positive is tensile). It can stretch and shear out of that plane. The polar phase's long axis is a, its polar and spacer layers alternate along b, and its polar axis is c. Space groups are those of the pure oxides. Each phase was tested for a plateau by relaxing its atoms further, towards 0.001 eV/Å, and then its cell if they moved, and any fall of over 0.5 meV per formula unit was kept. The cations are in one fixed quasi-random arrangement. Coordinations are Hoppe's effective ones, with their weighted bond lengths. PET-MAD tried each compensating vacancy or guest anion on each site in turn, separately in each stress-free phase. The search for the tetragonal phase leans against forms in which Hf and Zr lose their eighth bond, and of two searches for a sevenfold phase, one that keeps it whole is preferred to one that half collapses. Each rival phase is clamped to the same plane, in the lowest of the orientations that fit it best. The polar phase has the film's named orientation, and is listed again in its own lowest one, which is the fair match for its rivals. Lattices are in the first one's axes. The orientations that are tried follow the pure phase's shape and symmetry, so with dopants or vacancies an untried one can lie lower. The other methods keep the main one's orientations, which needn't be their lowest, as the functionals differ in how far they favour a denser one. A phase that wasn't found may last in an orientation that fits less well. Two cells' levels are lined up by the mean electrostatic potential at their O atoms. There is no vibrational, surface or interface energy.", "known_errors": ["The checks against measurements give mean differences, for r²SCAN+rVV10 unless another method is named. Our marks were set beforehand. A value's is in brackets, and changes between compositions or stresses have to be within 50% of their size, with 80% going the right way.", "The polar phase's lattice constants, against measured ones of HfO2 with Ce, Y or Zr and of ZrO2: 0.6% off on 16 values (mark 1%). This met our marks.", "The HSE06 gap, against a film of Hf0.5Zr0.5O2: 6% too high on 1 value (mark 10%). This met our marks.", "The tetragonal phase's energy over the monoclinic's at 0 K, against the heats of that change in hot HfO2 and ZrO2: 28% too high on 2 values (mark 30%); the change is 98% off. This missed our marks.", "Whether the dopants with which one lab found a high remanent polarisation (Y, La, Sr, Ba, Nd, Sm and Er) favour polar over monoclinic HfO2, at 6.25%, more than those with a low one (Al, Ga, In, Mg, Co and Ni): 42 of 42 pairs go the right way. This met our marks. The order within either group wasn't tested.", "Which way HfO2's phases move with more Y, Sr, Ba, Mg or Ce, against experiment: 5 of 6 go the right way. This met our marks. The wrong one is Mg's.", "Other dopants weren't checked, nor the effects of vacancies or strain.", "VASP's r²SCAN+rVV10 differs by 6% on 23 energies (of 36 meV per formula unit on average).", "In undoped crystals, on 33 energies (of 47 meV per formula unit on average), the differences from the RPA are 6% for r²SCAN+rVV10, 33% for r²SCAN, 13% for PBEsol, 35% for LDA and 50% for HSE06.", "A doped cell's stress-free phases are searched twice, the second time harder. So a lower form may remain.", "Another quasi-random arrangement of the dopants changed 84 energies between phases by 24% on average, and 28 meV per formula unit at most."], "energy_over_the_polar_phase_meV_per_formula_unit": {"monoclinic (P2₁/c)": {"r²SCAN+rVV10": -16.1, "r²SCAN": -27.7, "PBEsol": -31.5, "LDA": -22.6, "HSE06": -33.2, "methods_agree_on_the_sign": "yes"}, "antipolar orthorhombic (Pbca)": {"r²SCAN+rVV10": -14.7, "r²SCAN": -9.4, "PBEsol": -12.1, "LDA": -15.3, "HSE06": -4.4, "methods_agree_on_the_sign": "yes"}, "best-oriented polar": {"r²SCAN+rVV10": -5.7, "r²SCAN": -5.5, "PBEsol": -5.3, "LDA": -5.5, "HSE06": -2.0, "methods_agree_on_the_sign": "too close to tell"}}, "lowest_of_these": {"r²SCAN+rVV10": "monoclinic or antipolar (within 2 meV)", "r²SCAN": "monoclinic", "PBEsol": "monoclinic", "LDA": "monoclinic", "HSE06": "monoclinic"}, "changes": {"from": "HfO2 with La on 6.25% of the cation sites and compensating vacancies on 1.56% of the O sites, as a (001) film at 0% biaxial strain", "the monoclinic (P2₁/c) phase's energy over that of the polar phase in the film's named orientation, in meV per formula unit": {"r²SCAN+rVV10": -3.5, "r²SCAN": -2.4, "PBEsol": -4.2, "LDA": -5.3, "HSE06": -3.2, "methods_agree_on_the_sign": "yes"}, "the antipolar orthorhombic (Pbca) phase's energy over that of the polar phase in the film's named orientation, in meV per formula unit": {"r²SCAN+rVV10": -4.6, "r²SCAN": -3.2, "PBEsol": -4.3, "LDA": -5.4, "HSE06": 2.0, "methods_agree_on_the_sign": "too close to tell"}, "the best-oriented polar phase's energy over that of the polar phase in the film's named orientation, in meV per formula unit": {"r²SCAN+rVV10": -5.7, "r²SCAN": -5.5, "PBEsol": -5.3, "LDA": -5.5, "HSE06": -2.0, "methods_agree_on_the_sign": "too close to tell"}, "the polar phase's gap, in eV": {"r²SCAN+rVV10": -0.03, "r²SCAN": -0.02, "PBEsol": -0.01, "LDA": -0.02, "HSE06": -0.03, "methods_agree_on_the_sign": "too close to tell"}, "the polar phase's last filled and first empty levels, in eV": {"HSE06": [-0.02, -0.05]}}, "phases": {"polar orthorhombic (Pca2₁)": {"search": "PET-MAD relaxed 17 starts, of which 17 kept this phase, and r²SCAN+rVV10 refined 1.", "r²SCAN+rVV10": {"a_b_c_A": [5.316, 5.094, 5.06], "angles_deg": [89.8, 89.9, 90.0], "volume_per_cation_site_A3": 34.26, "by_element": {"La": {"coordination": 6.5, "bond_A": 2.396, "bader_charge_e": 2.14}, "Hf": {"coordination": 6.6, "bond_A": 2.135, "bader_charge_e": 2.73}, "O": {"coordination": 3.3, "bond_A": 2.141, "bader_charge_e": -1.37}}, "mean_anion_shifts_from_fluorite_A": {"tetragonal_along_a": 0.359, "polar_along_c": 0.266, "antipolar_along_c": 0.271}, "mean_stress_in_the_plane_GPa": 4.2, "rms_shift_from_the_pure_phase_A": 0.13}, "r²SCAN": {"a_b_c_A": [5.334, 5.107, 5.077], "angles_deg": [89.7, 89.9, 90.0]}, "PBEsol": {"a_b_c_A": [5.312, 5.094, 5.057], "angles_deg": [89.7, 89.9, 90.0]}, "LDA": {"a_b_c_A": [5.263, 5.053, 5.009], "angles_deg": [89.8, 89.9, 90.0]}, "gap_eV": {"r²SCAN+rVV10": 3.95, "r²SCAN": 4.01, "PBEsol": 3.49, "LDA": 3.45, "HSE06": 5.02}, "lowest_sites_found": [{"what": "anion vacancy", "bonded_sites": ["Hf", "Hf", "La"], "nearest_dopant_A": 2.0}]}, "monoclinic (P2₁/c)": {"search": "PET-MAD relaxed 21 starts, of which 21 kept this phase, and r²SCAN+rVV10 refined 4.", "r²SCAN+rVV10": {"a_b_c_A": [5.316, 5.094, 5.225], "angles_deg": [98.5, 90.0, 90.0], "volume_per_cation_site_A3": 34.98, "by_element": {"La": {"coordination": 6.1, "bond_A": 2.366, "bader_charge_e": 2.14}, "Hf": {"coordination": 6.6, "bond_A": 2.134, "bader_charge_e": 2.72}, "O": {"coordination": 3.4, "bond_A": 2.14, "bader_charge_e": -1.36}}, "mean_stress_in_the_plane_GPa": 3.3}, "r²SCAN": {"a_b_c_A": [5.334, 5.107, 5.259], "angles_deg": [98.8, 90.0, 90.0]}, "PBEsol": {"a_b_c_A": [5.312, 5.094, 5.242], "angles_deg": [98.9, 90.0, 90.0]}, "LDA": {"a_b_c_A": [5.263, 5.053, 5.184], "angles_deg": [98.8, 90.0, 90.0]}, "gap_eV": {"r²SCAN+rVV10": 4.12, "r²SCAN": 4.17, "PBEsol": 3.62, "LDA": 3.58, "HSE06": 5.18}, "last_filled_and_first_empty_levels'_shifts_from_the_polar_phase_eV": {"HSE06": [-0.02, 0.13]}, "lowest_sites_found": [{"what": "anion vacancy", "bonded_sites": ["Hf", "Hf", "La"], "nearest_dopant_A": 2.1}]}, "antipolar orthorhombic (Pbca)": {"search": "PET-MAD relaxed 18 starts, of which 18 kept this phase, and r²SCAN+rVV10 refined 2.", "r²SCAN+rVV10": {"a_b_c_A": [5.316, 5.094, 4.99], "angles_deg": [90.4, 90.2, 90.0], "volume_per_cation_site_A3": 33.78, "by_element": {"La": {"coordination": 6.5, "bond_A": 2.39, "bader_charge_e": 2.14}, "Hf": {"coordination": 6.7, "bond_A": 2.137, "bader_charge_e": 2.73}, "O": {"coordination": 3.4, "bond_A": 2.141, "bader_charge_e": -1.37}}, "mean_stress_in_the_plane_GPa": 2.7}, "r²SCAN": {"a_b_c_A": [5.334, 5.107, 5.005], "angles_deg": [90.3, 90.2, 90.0]}, "PBEsol": {"a_b_c_A": [5.312, 5.094, 4.99], "angles_deg": [90.3, 90.2, 90.0]}, "LDA": {"a_b_c_A": [5.263, 5.053, 4.947], "angles_deg": [90.4, 90.2, 90.0]}, "gap_eV": {"r²SCAN+rVV10": 4.15, "r²SCAN": 4.24, "PBEsol": 3.67, "LDA": 3.61, "HSE06": 5.23}, "last_filled_and_first_empty_levels'_shifts_from_the_polar_phase_eV": {"HSE06": [-0.03, 0.17]}, "lowest_sites_found": [{"what": "anion vacancy", "bonded_sites": ["Hf", "Hf", "La"], "nearest_dopant_A": 2.0}]}, "tetragonal (P4₂/nmc)": {"search": "PET-MAD relaxed 1 start, of which 0 kept this phase, and r²SCAN+rVV10 refined 1.", "not_found": "In r²SCAN+rVV10 it relaxed to a structure nearer to the monoclinic phase. It ended 0.20 Å rms from the pure monoclinic phase, with 0 atoms over 0.7 Å from its sites, and 26% of the way to the tetragonal phase. That end lies at +1.3 meV per formula unit from the polar phase."}, "non-polar orthorhombic (Pbcn)": {"search": "PET-MAD relaxed 19 starts, of which 17 kept this phase, and r²SCAN+rVV10 refined 1.", "not_found": "In r²SCAN+rVV10 it relaxed to a structure nearer to the monoclinic phase. It ended 0.13 Å rms from the pure monoclinic phase, with 0 atoms over 0.7 Å from its sites, and 14% of the way to the tetragonal phase. That end lies at +26.6 meV per formula unit from the polar phase."}, "best-oriented polar": {"search": "PET-MAD relaxed 18 starts, of which 18 kept this phase, and r²SCAN+rVV10 refined 2.", "r²SCAN+rVV10": {"a_b_c_A": [5.316, 5.094, 5.024], "angles_deg": [89.8, 90.1, 90.0], "volume_per_cation_site_A3": 34.01, "by_element": {"La": {"coordination": 6.5, "bond_A": 2.392, "bader_charge_e": 2.14}, "Hf": {"coordination": 6.6, "bond_A": 2.132, "bader_charge_e": 2.73}, "O": {"coordination": 3.3, "bond_A": 2.137, "bader_charge_e": -1.37}}, "mean_stress_in_the_plane_GPa": 1.9}, "r²SCAN": {"a_b_c_A": [5.334, 5.107, 5.04], "angles_deg": [89.8, 90.1, 90.0]}, "PBEsol": {"a_b_c_A": [5.312, 5.094, 5.023], "angles_deg": [89.7, 90.1, 90.0]}, "LDA": {"a_b_c_A": [5.263, 5.053, 4.979], "angles_deg": [89.8, 90.1, 90.0]}, "gap_eV": {"r²SCAN+rVV10": 4.0, "r²SCAN": 4.05, "PBEsol": 3.53, "LDA": 3.5, "HSE06": 5.07}, "last_filled_and_first_empty_levels'_shifts_from_the_polar_phase_eV": {"HSE06": [0.0, 0.04]}}}, "r²SCAN+rVV10_structure_of_the_polar_phase": {"cell_A": [[10.632, 0.0, 0.0], [0.0, 10.188, 0.0], [0.01, 0.04, 10.12]], "fractional_positions": {"La": "0.0064 0.9997 0.0046; 0.2462 0.4937 0.2475", "Hf": "0.0152 0.0089 0.4997; 0.9788 0.2479 0.2551; 0.9797 0.2446 0.7519; 0.0119 0.5112 0.9995; 0.0168 0.5092 0.5031; 0.9870 0.7401 0.2519; 0.9828 0.7372 0.7450; 0.2350 0.0143 0.2574; 0.2335 0.0040 0.7440; 0.2607 0.2320 0.9800; 0.2642 0.2388 0.5065; 0.2332 0.5092 0.7519; 0.2684 0.7443 0.9990; 0.2665 0.7443 0.5007; 0.5158 0.0088 0.0014; 0.5179 0.0064 0.5032; 0.5016 0.2357 0.2587; 0.4846 0.2426 0.7517; 0.5142 0.5110 0.9945; 0.5137 0.5127 0.4963; 0.4862 0.7489 0.2493; 0.4833 0.7423 0.7489; 0.7395 0.0087 0.2498; 0.7328 0.0080 0.7510; 0.7620 0.2475 0.0013; 0.7666 0.2429 0.5033; 0.7332 0.5150 0.2517; 0.7307 0.5086 0.7462; 0.7654 0.7372 0.9950; 0.7665 0.7445 0.4999", "O": "0.1490 0.1620 0.1329; 0.1132 0.1482 0.3765; 0.1331 0.1410 0.6227; 0.1239 0.1535 0.8643; 0.0510 0.4120 0.1791; 0.1732 0.4024 0.4500; 0.0631 0.4133 0.6900; 0.1883 0.4143 0.9481; 0.1272 0.6605 0.1182; 0.1144 0.6457 0.3790; 0.1368 0.6423 0.6241; 0.1134 0.6381 0.8699; 0.0743 0.9133 0.2116; 0.1899 0.9182 0.4414; 0.0653 0.9073 0.6797; 0.1935 0.9028 0.9157; 0.3887 0.1408 0.1232; 0.3706 0.1123 0.3748; 0.3877 0.1091 0.6240; 0.3668 0.0992 0.8715; 0.4163 0.3541 0.4082; 0.3137 0.3374 0.6840; 0.4264 0.3444 0.9266; 0.3945 0.6237 0.1171; 0.3738 0.6216 0.3789; 0.3829 0.6043 0.6256; 0.3645 0.6088 0.8728; 0.3236 0.8579 0.1709; 0.4329 0.8493 0.4255; 0.3213 0.8407 0.6753; 0.4398 0.8416 0.9257; 0.6370 0.1437 0.1282; 0.6202 0.1418 0.3808; 0.6364 0.1440 0.6285; 0.6086 0.1439 0.8788; 0.5414 0.4099 0.1737; 0.6725 0.4046 0.4226; 0.5635 0.4072 0.6723; 0.6758 0.4088 0.9240; 0.6364 0.6416 0.1239; 0.6158 0.6465 0.3735; 0.6323 0.6429 0.6215; 0.6158 0.6451 0.8715; 0.5709 0.9144 0.1798; 0.6835 0.9085 0.4266; 0.5677 0.9085 0.6775; 0.6839 0.9123 0.9307; 0.8753 0.1239 0.1361; 0.8646 0.1071 0.3804; 0.8861 0.1081 0.6258; 0.8515 0.1203 0.8691; 0.8042 0.3497 0.1791; 0.9259 0.3457 0.4301; 0.8154 0.3441 0.6767; 0.9328 0.3399 0.9326; 0.8818 0.6106 0.1231; 0.8634 0.6085 0.3726; 0.8820 0.6066 0.6222; 0.8610 0.5936 0.8721; 0.8268 0.8507 0.1676; 0.9326 0.8401 0.4321; 0.8145 0.8420 0.6760; 0.9244 0.8190 0.9153"}}, "run_times": ["one phase's search with PET-MAD, and its r²SCAN+rVV10 relaxations in our DFT code, 5 runs (95 atoms): 601 to 1,391 s each on 4 vCPUs (AMD EPYC).", "one phase's search with PET-MAD, and its r²SCAN+rVV10 relaxations in our DFT code, 5 runs (95 atoms): 618 to 1,743 s each on 8 vCPUs (AMD EPYC).", "tighter r²SCAN+rVV10 relaxations of the phases in our DFT code, 5 runs (95 atoms): 66 to 163 s each on 8 vCPUs (AMD EPYC 9755, Intel Xeon).", "one phase's r²SCAN+rVV10 relaxations in our DFT code as a clamped film, with starts and steps from PET-MAD, 6 runs (95 atoms): 130 to 838 s each on 8 vCPUs (AMD EPYC, AMD EPYC 9755, Intel Xeon).", "r²SCAN+rVV10 single points in our DFT code, with a search for lower electronic states and Bader charges (95 atoms): 2,411 s on 8 vCPUs (AMD EPYC 9755).", "the phases, bands and saddle relaxed again in r²SCAN, in our DFT code, with steps from PET-MAD (95 atoms): 3,829 s on 8 vCPUs (AMD EPYC 9755).", "tighter r²SCAN relaxations of the phases in our DFT code (95 atoms): 294 s on 8 vCPUs (AMD EPYC 9755).", "r²SCAN single points in our DFT code, with a search for lower electronic states (95 atoms): 926 s on 8 vCPUs (AMD EPYC 9755).", "the phases, bands and saddle relaxed again in PBEsol, in our DFT code, with steps from PET-MAD (95 atoms): 1,071 s on 8 vCPUs (AMD EPYC 9755).", "tighter PBEsol relaxations of the phases in our DFT code (95 atoms): 183 s on 8 vCPUs (AMD EPYC 9755).", "PBEsol single points in our DFT code, with a search for lower electronic states (95 atoms): 181 s on 8 vCPUs (AMD EPYC 9755).", "the phases, bands and saddle relaxed again in LDA, in our DFT code, with steps from PET-MAD (95 atoms): 3,480 s on 8 vCPUs (Intel Xeon Platinum 8259CL).", "tighter LDA relaxations of the phases in our DFT code (95 atoms): 277 s on 8 vCPUs (AMD EPYC 9755).", "LDA single points in our DFT code, with a search for lower electronic states (95 atoms): 211 s on 8 vCPUs (AMD EPYC 9755).", "HSE06 single points in our DFT code, with a search for lower electronic states (95 atoms): 67 s on one H100."]}